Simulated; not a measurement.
{"formula": "Al2AsP", "space_group": "P-4m2", "property": "point defect", "of": {"defect": "P vacancy"}, "method": {"name": "DD-RSH-CAM supercell at one k-point, with the atoms held where r²SCAN left them after a search in PBEsol, and corrected for its size", "program": "VASP 6.6.1, with our DFT code for the band gap and the permittivities, and pydefect 0.10.1 for the correction", "known_error": "Seven anion vacancies' levels were 0.2 eV from measured ones on average."}, "notes": ["Charges from +3 to −1 were calculated, in a supercell of 48 atoms whose images lie 10.4 Å apart. There, at one mean-value k-point, away from Γ, VASP relaxed 13 defect structures with PBEsol, and then, with r²SCAN, the best at each charge that the defect held. A relaxation stops, often at its first step in the second functional, once it is predicted to gain under 4 meV more in the first or 8 meV in the second, and that gain is counted. One that runs out of steps may have up to 50 meV left. The size correction (after Kumagai and Oba) uses a static permittivity of 9.8 to 9.9 by axis.", "The remaining notes are on the crystal's structure and ground state.", "The gap in r²SCAN is typically 20 to 30% too narrow, by our tests."], "caution": "Some of these results are doubtful; see the notes after them.", "structure": {"cell": {"a": 3.943, "c": 5.578}, "sites": [["Al", "2g", 0, 0.5, 0.2581], ["As", "1a", 0, 0, 0], ["P", "1c", 0.5, 0.5, 0.5]], "relaxed_in": "r²SCAN", "starting_structure": "a calculated one, made by putting other elements into a structure from the Materials Project or the Crystallography Open Database and relaxing it with the learned potential PET-OMat"}, "values": {"host_band_gap_eV": 2.11, "stable_charges": [3, 1, -1], "further_charges_may_be_stable": true, "transition_levels": [{"charges": "+3/+1", "above_valence_band_eV": 0.54, "below_conduction_band_eV": 1.57}, {"charges": "+1/-1", "above_valence_band_eV": 1.7, "below_conduction_band_eV": 0.42}]}, "ground_state": {"method": "r²SCAN", "program": "our DFT code", "energy_above_hull_meV_per_atom": 7, "magnetic_order": "none"}, "notes_on_the_results": {"notes": ["VASP then ran DD-RSH-CAM on five of the defect's structures and on the perfect cell, with the atoms held. Those are the states that were stable in r²SCAN or might become so, and the hybrid hasn't tested any other charge. The valence-band top is the perfect cell's highest level, moved by r²SCAN's step from its k-point to the true top, and the gap of 2.1 eV is DD-RSH-CAM's by our DFT code. DD-RSH-CAM's share of exact exchange falls from 100% at short range to 13% at long range, which is the inverse of the crystal's electronic permittivity, and is half way between at 0.4 Å.", "As the Fermi level rises through the gap, the defect's charge goes from +3 to +1, then −1. (+3/+1) lies 0.54 eV above the valence-band top and 1.57 eV below the conduction-band bottom. It takes more than one electron at once, but there the charge +2 lies 0.07 eV higher, so near that a negative U isn't shown. (+1/−1) lies 1.70 eV above the valence-band top and 0.42 eV below the conduction-band bottom. It takes more than one electron at once, but there the charge 0 lies 0.01 eV higher, so near that a negative U isn't shown.", "Counting from the valence-band top, the study from r²SCAN's energies, in HSE06's gap of 1.9 eV, has (+3/+1) at 0.35 eV; (+1/0) at 1.51 eV; (0/−1) at 1.61 eV. That puts (+3/+1) 1.57 eV, (+1/0) 0.41 eV and (0/−1) 0.31 eV below HSE06's conduction-band bottom.", "At a charge of +3, its 4 nearest Al (at first 2.39 Å away) move about 0.6 Å outwards. At a charge of +1, its 4 nearest Al (at first 2.39 Å away) move by under 0.05 Å on average. At a charge of −1, its 4 nearest Al (at first 2.39 Å away) move about 0.3 Å inwards.", "Another form of this crystal is 3 meV per atom lower, so this one may be unstable to a distortion that this supercell can't hold."]}, "run_times": {"this_property": ["Our DFT code, r²SCAN DFPT permittivity and Born charges with their ground state (4 atoms, 245 k-points, 700-point k-mesh for the density and further k-points of its own for the field's response): 4 s on one H100 GPU.", "Our DFT code, RPA@r²SCAN dielectric matrix at one q-point with its ground state (4 atoms, 4 k-points, 779 empty bands, 150 eV screening cutoff): 6 s on 4 vCPUs (AMD EPYC).", "Our DFT code, DD-RSH-CAM single point (4 atoms, 108 k-points): 12 s on 16 vCPUs (AMD EPYC).", "Our DFT code, r²SCAN single point (4 atoms, 96 k-points): 5 s on 4 vCPUs (AMD EPYC).", "Our DFT code, HSE06 single point (4 atoms, 108 k-points): 10 s on 16 vCPUs (AMD EPYC).", "Our DFT code, r²SCAN single point with band energies (4 atoms, 216 k-points, bands at 4 k-points): 6 s on 4 vCPUs (AMD EPYC).", "Our DFT code, r²SCAN DFPT Γ-point phonons, permittivity and Born charges with their ground state (4 atoms, 245 k-points, 700-point k-mesh for the density and further k-points of its own for the field's response): 57 s on 4 vCPUs (AMD EPYC).", "pydefect, finite-size charge corrections, 18 runs: 2 to 3 s each on 4 vCPUs (AMD EPYC), summing to 43 s.", "Its runs, timed or not, include those on the perfect crystal, and the semilocal search for the defect's structures."]}}